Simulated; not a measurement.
{"formula": "KAg2PS4", "space_group": "I-42m", "property": "an insulator's optical gap, which is its quasiparticle gap less the exciton's binding", "method": {"name": "G₀W₀ with the Bethe–Salpeter equation, starting from the crystal as relaxed in r²SCAN", "program": "dft", "as_run": ["Optical gap by G₀W₀ and the Bethe–Salpeter equation, in the DFT code, from r²SCAN's states on its structure from r²SCAN. Spin–orbit coupling, phonons and the ions' screening are left out."], "by_quantity": ["optical gap: G₀W₀ and the Bethe–Salpeter equation, for the lowest exciton, which may be dark or indirect; estimated for the indirect exciton, with the direct one at 3.12 eV"], "in_general": "The lowest singlet exciton's binding energy is taken off G₀W₀'s gap from r²SCAN. Spin–orbit coupling, phonons and the ions' screening are left out. The result missed 45 measured optical gaps above 3 eV by 0.4 eV on average, against HSE06's 0.8. It averaged 0.3 eV too low above 5 eV. Those tests extrapolated the basis, where this calculation takes the DFT code's correction for it, and their errors needn't hold where compact d or f levels form a band edge. The DFT code calculates the quasiparticle levels and solves the equation. Our own scripts extrapolate both in k-points, apply the DFT code's correction for the incomplete basis, subtract the binding from the gap, and use the Wannier–Mott formula for an exciton that is too wide.", "caveats": ["No parameter was fitted to measurement, but r²SCAN is G₀W₀'s usual start here because it came nearest to measured gaps in tests, which may have included this crystal."]}, "notes": ["Optical gap by G₀W₀ and the Bethe–Salpeter equation, in the DFT code, from r²SCAN's states on its structure from r²SCAN. Spin–orbit coupling, phonons and the ions' screening are left out."], "caution": "Some of these results are doubtful; see the notes after them.", "structure": {"cell": {"a": 6.632, "c": 8.247}, "sites": [["K", "2a", 0, 0, 0], ["Ag", "4d", 0, 0.5, 0.25], ["P", "2b", 0, 0, 0.5], ["S", "8i", 0.1813, 0.1813, 0.3601]], "relaxed_in": "r²SCAN", "starting_structure": "a measured one from the Crystallography Open Database"}, "values": {"optical_gap_by_G₀W₀_and_the_Bethe–Salpeter_equation_in_eV": "2.44 (estimated for the indirect exciton, with the direct one at 3.12 eV)", "energy_of_the_lowest_direct_exciton_by_G₀W₀_and_the_Bethe–Salpeter_equation_in_eV": 3.12, "excess_of_the_least_direct_gap_over_the_band_gap_by_G₀W₀_before_the_exciton_in_eV": 0.69, "binding_energy_of_the_exciton_that_the_optical_gap_counts_in_eV": 0.22, "band_gap_by_G₀W₀_before_the_exciton_in_eV": 2.66, "is_found_to_have_a_dark_or_weak_lowest_exciton_with_no_bright_line_within_0.4_eV_(counted_as_no_if_its_brightness_isn't_calculated)": false}, "notes_on_the_results": {"notes": ["Band gap by G₀W₀: 2.66 eV, indirect, from the zone-boundary point k = (0, 0, 1) to Γ. The least direct gap is 3.34 eV, at the zone-boundary point k = (0, 0, 1). Here k is in the reciprocal axes of the conventional cell.", "On r²SCAN's bands, all moved by one shift, the equation binds the lowest singlet exciton by 0.23 eV below the least direct gap, with an electronic permittivity of 4.98 in the random-phase approximation, after numerical corrections to the 0.29 and 0.24 eV that meshes of 108 and 256 k-points give. G₀W₀'s own levels, by a run on a coarse mesh, hardly change that.", "The lowest singlet is dark, with an oscillator strength under 0.0001 per nm³. It sets the optical gap all the same, since it can still absorb a little, by itself or with a phonon. No bright line lies below the direct gap.", "Optical gap: 2.44 eV, with a numerical error of about 0.25 eV. That error's share from the basis isn't measured for this crystal, but is taken as 40% of G₀W₀'s correction for it, and at least 0.25 eV. The optical gap is an estimate of the indirect exciton's energy. Only the direct exciton is calculated, which lies at 3.12 eV, and the indirect one is taken to be bound as strongly. Light makes an indirect exciton only with a phonon, so absorption begins weakly.", "The compact d levels of Ag converge very slowly with the basis in GW, so where they form a band edge, the gap rests on the DFT code's correction for that basis, and may be off by a few tenths of an eV."], "on_the_method": {"caveats": ["The optical gap is an estimate of the indirect exciton's energy.", "The compact d levels of Ag converge very slowly with the basis in GW, so where they form a band edge, the gap rests on the DFT code's correction for that basis, and may be off by a few tenths of an eV."], "uncertainty_of_the_calculation": {"optical gap": "0.25 eV"}}}, "run_times": {"this_calculation": ["G₀W₀@r²SCAN quasiparticle energies with their ground state, 2 runs (8 atoms, 450 bands, 100 eV screening cutoff): 11 s (16 k-points) and 20 s (32 k-points) on 4 vCPUs (AMD EPYC).", "G₀W₀@r²SCAN quasiparticle energies without the basis correction, with their ground state (8 atoms, 32 k-points, 450 bands, 100 eV screening cutoff): 82 s on 4 vCPUs (Intel Xeon).", "G₀W₀@r²SCAN quasiparticle energies with the basis correction, with their ground state (8 atoms, 32 k-points, 270 bands, 101 eV screening cutoff): 76 s on 4 vCPUs (Intel Xeon).", "r²SCAN single point with band energies, 4 runs (8 atoms): from 7 s (75 k-points, bands at 5 k-points) to 28 s (192 k-points, bands at 1 k-point) on 4 vCPUs (Intel Xeon), summing to 76 s.", "r²SCAN DFPT permittivity and Born charges with their ground state (8 atoms, 5×5×5 k-mesh, 6×6×6 k-mesh for the field's response in a reduced basis, 640-point k-mesh for the sum of the electric susceptibility): 99 s on 16 vCPUs (AMD EPYC).", "BSE@r²SCAN singlet and triplet excitons with their ground state and RPA screening, 5 runs (8 atoms): from 8 s (32 k-points, 4 valence and 3 conduction bands, 146 empty bands in the screening, 50 eV screening cutoff) to 7.6 min (256 k-points, 4 valence and 3 conduction bands, 146 empty bands in the screening, 50 eV screening cutoff) on 16 vCPUs, summing to 10 min.", "BSE@G₀W₀@r²SCAN singlet exciton with its quasiparticle energies and ground state (8 atoms, 108 k-points, 4 valence and 3 conduction bands, 412 empty bands in the screening, 100 eV screening cutoff): 8.6 min on 16 vCPUs (Intel Xeon).", "Together these used 5.7 vCPU-hours."]}}